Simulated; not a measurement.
{"series": "Wet etching by HF, with no further water molecules: Ge(GeH₃)–GeH₃, with H or OH on the centre", "what_changes": "the number of OH groups on the centre", "about": "These values are gathered from the members' own records, and the series may have further members that aren't given here. A pair of members is compared in the methods that have both. The methods disagree on it if two put it in opposite orders, each by more than any stated margin, and it's otherwise too close to tell if one is within that margin. Signs are counted likewise. A percentage is null where the mean size is within the margin. Agreement between methods doesn't show that they're right.", "quantities": [{"quantity": "the free-energy barrier at 25 °C, in kJ/mol, as the largest rise from the separate reactants, their complex or an intermediate", "methods_and_checks": ["Each cluster is a free molecule, whose name gives the bond that breaks after a dash, or as atoms 1 and 2 of its SMILES, and one step's rate isn't a film's etch rate. The functionals' values are def2-TZVPD single points by PySCF 2.15.1, in SMD water unless another continuum is named, on B3LYP-D4's structures, which a learned potential proposed, and with B3LYP-D4's vibrations. Any CCSD(T) is Psi4 1.11's DLPNO, with MP2's correction to the basis limit and ωB97M-V's solvation. The separate reactants are the cluster alone, and the etchant with its waters, each at 1 mol/L but for water, which is pure. Every method's barrier is along the path whose top is the lowest found by ωB97M-V, though it may start from a minimum beside that path, and every method's highest free energy is on that same path, which needn't be the lowest by the other methods. These calculations missed their check against measurements. ωB97M-V's barriers are 13 kJ/mol (17%) off on average for molecules in water, and order 49 of 53 clearly different pairs rightly, but its differences are about as far off as the measured ones are large. Against films' etch rates it's 27 kJ/mol (30%) off for Si, Ge and their compounds, and 44 (54%) too low for metals' oxides. It orders only 24 of 35 clear pairs of films rightly, and wrongly makes nitride faster than silica in dilute HF, and Ge slower than Si in H₂O₂."], "members": [{"member": "GeH₂(GeH₃)–GeH₃", "note": "Direct.", "ωB97M-V": 193.7, "PBE0-D3(BJ)": 193.9, "r²SCAN-D4": 183.1, "LC-ωPBE-D3(BJ)": 195.8, "CCSD(T)": 208.9, "ωB97M-V in C-PCM": 213.7}, {"member": "Ge(GeH₃)(OH)₂–GeH₃", "note": "Direct.", "ωB97M-V": 179.4, "PBE0-D3(BJ)": 177.8, "r²SCAN-D4": 160.7, "LC-ωPBE-D3(BJ)": 183.9, "ωB97M-V in C-PCM": 185.8}], "agreement": {"margin": 4.0, "all methods": {"on_each_member's_sign": {"agree": 2, "disagree": 0}, "on_each_pair's_order": {"agree": 1, "disagree": 0}}, "PBE0-D3(BJ) against ωB97M-V": {"on_each_member's_sign": {"agree": 2, "disagree": 0}, "on_each_pair's_order": {"agree": 1, "disagree": 0}, "mean_difference": -0.7, "mean_absolute_difference_as_percent_of_the_mean_size": 0.5, "mean_absolute_difference_in_changes_between_members_as_percent_of_their_mean_size": 12.6}, "r²SCAN-D4 against ωB97M-V": {"on_each_member's_sign": {"agree": 2, "disagree": 0}, "on_each_pair's_order": {"agree": 1, "disagree": 0}, "mean_difference": -14.7, "mean_absolute_difference_as_percent_of_the_mean_size": 7.9, "mean_absolute_difference_in_changes_between_members_as_percent_of_their_mean_size": 56.6}, "LC-ωPBE-D3(BJ) against ωB97M-V": {"on_each_member's_sign": {"agree": 2, "disagree": 0}, "on_each_pair's_order": {"agree": 1, "disagree": 0}, "mean_difference": 3.3, "mean_absolute_difference_as_percent_of_the_mean_size": 1.8, "mean_absolute_difference_in_changes_between_members_as_percent_of_their_mean_size": 16.8}, "ωB97M-V in C-PCM against ωB97M-V": {"on_each_member's_sign": {"agree": 2, "disagree": 0}, "on_each_pair's_order": {"agree": 1, "disagree": 0}, "mean_difference": 13.2, "mean_absolute_difference_as_percent_of_the_mean_size": 7.1, "mean_absolute_difference_in_changes_between_members_as_percent_of_their_mean_size": 95.1}}}, {"quantity": "the path's highest free energy above the separate reactants at 25 °C, in kJ/mol", "methods_and_checks": ["Each cluster is a free molecule, whose name gives the bond that breaks after a dash, or as atoms 1 and 2 of its SMILES, and one step's rate isn't a film's etch rate. The functionals' values are def2-TZVPD single points by PySCF 2.15.1, in SMD water unless another continuum is named, on B3LYP-D4's structures, which a learned potential proposed, and with B3LYP-D4's vibrations. Any CCSD(T) is Psi4 1.11's DLPNO, with MP2's correction to the basis limit and ωB97M-V's solvation. The separate reactants are the cluster alone, and the etchant with its waters, each at 1 mol/L but for water, which is pure. Every method's barrier is along the path whose top is the lowest found by ωB97M-V, though it may start from a minimum beside that path, and every method's highest free energy is on that same path, which needn't be the lowest by the other methods. These calculations missed their check against measurements. ωB97M-V's barriers are 13 kJ/mol (17%) off on average for molecules in water, and order 49 of 53 clearly different pairs rightly, but its differences are about as far off as the measured ones are large. Against films' etch rates it's 27 kJ/mol (30%) off for Si, Ge and their compounds, and 44 (54%) too low for metals' oxides. It orders only 24 of 35 clear pairs of films rightly, and wrongly makes nitride faster than silica in dilute HF, and Ge slower than Si in H₂O₂."], "members": [{"member": "GeH₂(GeH₃)–GeH₃", "ωB97M-V": 193.7, "PBE0-D3(BJ)": 193.9, "r²SCAN-D4": 183.1, "LC-ωPBE-D3(BJ)": 195.8, "CCSD(T)": 208.9, "ωB97M-V in C-PCM": 213.7}, {"member": "Ge(GeH₃)(OH)₂–GeH₃", "ωB97M-V": 175.9, "PBE0-D3(BJ)": 170.4, "r²SCAN-D4": 152.7, "LC-ωPBE-D3(BJ)": 179.0, "ωB97M-V in C-PCM": 183.4}], "agreement": {"margin": 4.0, "all methods": {"on_each_member's_sign": {"agree": 2, "disagree": 0}, "on_each_pair's_order": {"agree": 1, "disagree": 0}}, "PBE0-D3(BJ) against ωB97M-V": {"on_each_member's_sign": {"agree": 2, "disagree": 0}, "on_each_pair's_order": {"agree": 1, "disagree": 0}, "mean_difference": -2.65, "mean_absolute_difference_as_percent_of_the_mean_size": 1.5, "mean_absolute_difference_in_changes_between_members_as_percent_of_their_mean_size": 32.0}, "r²SCAN-D4 against ωB97M-V": {"on_each_member's_sign": {"agree": 2, "disagree": 0}, "on_each_pair's_order": {"agree": 1, "disagree": 0}, "mean_difference": -16.9, "mean_absolute_difference_as_percent_of_the_mean_size": 9.1, "mean_absolute_difference_in_changes_between_members_as_percent_of_their_mean_size": 70.8}, "LC-ωPBE-D3(BJ) against ωB97M-V": {"on_each_member's_sign": {"agree": 2, "disagree": 0}, "on_each_pair's_order": {"agree": 1, "disagree": 0}, "mean_difference": 2.6, "mean_absolute_difference_as_percent_of_the_mean_size": 1.4, "mean_absolute_difference_in_changes_between_members_as_percent_of_their_mean_size": 5.6}, "ωB97M-V in C-PCM against ωB97M-V": {"on_each_member's_sign": {"agree": 2, "disagree": 0}, "on_each_pair's_order": {"agree": 1, "disagree": 0}, "mean_difference": 13.8, "mean_absolute_difference_as_percent_of_the_mean_size": 7.4, "mean_absolute_difference_in_changes_between_members_as_percent_of_their_mean_size": 70.2}}}, {"quantity": "the free energy of the whole reaction with the neutral reagent, between separate molecules with no explicit water at 25 °C, in kJ/mol", "methods_and_checks": ["Each cluster is a free molecule, whose name gives the bond that breaks after a dash, or as atoms 1 and 2 of its SMILES, and one step's rate isn't a film's etch rate. The functionals' values are def2-TZVPD single points by PySCF 2.15.1, in SMD water unless another continuum is named, on B3LYP-D4's structures, which a learned potential proposed, and with B3LYP-D4's vibrations. Any CCSD(T) is Psi4 1.11's DLPNO, with MP2's correction to the basis limit and ωB97M-V's solvation. The separate reactants are the cluster alone, and the etchant with its waters, each at 1 mol/L but for water, which is pure.", "Against eight measured equilibria, ωB97M-V's net reactions are 28 kJ/mol (109%) too favourable for the four in which HF replaces a borate's OH, and 6 (47%) off on average for the rest.", "Against the NBS tables (Wagman et al., J. Phys. Chem. Ref. Data 11, Suppl. 2, 1982), ωB97M-V in SMD hydrates a lone HF 14 kJ/mol (43%) too weakly, and a water 4 kJ/mol (16%) too strongly, which by itself makes the side with HF too high."], "members": [{"member": "GeH₂(GeH₃)–GeH₃", "ωB97M-V": -25.9, "PBE0-D3(BJ)": -11.1, "r²SCAN-D4": -23.6, "LC-ωPBE-D3(BJ)": -20.6, "CCSD(T)": -14.6, "ωB97M-V in C-PCM": -20.6}, {"member": "Ge(GeH₃)(OH)₂–GeH₃", "ωB97M-V": -57.6, "PBE0-D3(BJ)": -43.6, "r²SCAN-D4": -58.6, "LC-ωPBE-D3(BJ)": -52.6, "CCSD(T)": -48.6, "ωB97M-V in C-PCM": -55.9}], "agreement": {"margin": 4.0, "all methods": {"on_each_member's_sign": {"agree": 2, "disagree": 0}, "on_each_pair's_order": {"agree": 1, "disagree": 0}}, "PBE0-D3(BJ) against ωB97M-V": {"on_each_member's_sign": {"agree": 2, "disagree": 0}, "on_each_pair's_order": {"agree": 1, "disagree": 0}, "mean_difference": 14.4, "mean_absolute_difference_as_percent_of_the_mean_size": 34.5, "mean_absolute_difference_in_changes_between_members_as_percent_of_their_mean_size": 2.5}, "r²SCAN-D4 against ωB97M-V": {"on_each_member's_sign": {"agree": 2, "disagree": 0}, "on_each_pair's_order": {"agree": 1, "disagree": 0}, "mean_difference": 0.65, "mean_absolute_difference_as_percent_of_the_mean_size": 4.0, "mean_absolute_difference_in_changes_between_members_as_percent_of_their_mean_size": 10.4}, "LC-ωPBE-D3(BJ) against ωB97M-V": {"on_each_member's_sign": {"agree": 2, "disagree": 0}, "on_each_pair's_order": {"agree": 1, "disagree": 0}, "mean_difference": 5.15, "mean_absolute_difference_as_percent_of_the_mean_size": 12.3, "mean_absolute_difference_in_changes_between_members_as_percent_of_their_mean_size": 0.9}, "CCSD(T) against ωB97M-V": {"on_each_member's_sign": {"agree": 2, "disagree": 0}, "on_each_pair's_order": {"agree": 1, "disagree": 0}, "mean_difference": 10.1, "mean_absolute_difference_as_percent_of_the_mean_size": 24.3, "mean_absolute_difference_in_changes_between_members_as_percent_of_their_mean_size": 7.3}, "ωB97M-V in C-PCM against ωB97M-V": {"on_each_member's_sign": {"agree": 2, "disagree": 0}, "on_each_pair's_order": {"agree": 1, "disagree": 0}, "mean_difference": 3.5, "mean_absolute_difference_as_percent_of_the_mean_size": 8.4, "mean_absolute_difference_in_changes_between_members_as_percent_of_their_mean_size": 11.4}}}]}